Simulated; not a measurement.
{"formula": "Yb2Ti2O7", "space_group": "Fd-3m", "property": "magnetic ground state among collinear orders", "method": {"name": "r²SCAN", "program": "dft", "known_error": "On compounds of Ce, Yb and the actinides in our tests, it told rightly whether a magnet has a net moment or is an antiferromagnet in 29 of 41, and gave moments to 30 of 43 that have no magnetic order."}, "notes": ["The moments are spins alone, and a site's is that within a sphere whose radius is about 0.4 of its atom's shortest bond.", "A label such as O1 counts that element's sites, in the structure's order.", "The values with spin–orbit coupling rest on a further run, with no atom moved and the spins started along c. All the others leave it out.", "r²SCAN binds trivalent Yb too weakly, by about 0.6 eV for each Yb atom beyond its usual error, and divalent YbCl₂ by 0.4, in our tests against measurement. It also puts Yb's filled 4f levels too high, which narrows the gap of a compound of divalent Yb or closes it.", "Beside the open 4f shell of trivalent Ce, Eu or Yb, the gap in r²SCAN usually opens at the 4f levels, and was 4 to 8 times too narrow in our tests on five oxides.", "With spin–orbit coupling a gap in r²SCAN is usually too narrow, so it needn't be nearer the real one than the gap without."], "caution": "Some of these results are doubtful; see the notes after them.", "structure": {"origin_choice": 2, "cell": {"a": 10.016}, "sites": [["Yb", "16c", 0, 0, 0], ["Ti", "16d", 0.5, 0.5, 0.5], ["O", "8a", 0.125, 0.125, 0.125], ["O", "48f", 0.4185, 0.125, 0.125]], "relaxed_in": "r²SCAN", "starting_structure": "a measured one from the Crystallography Open Database"}, "values": {"magnetic_order": "ferromagnetic", "kind_of_order_is_decided_in_this_method": false, "net_moment_μB_per_formula_unit": 2.0, "magnetisation_T": 0.19, "site_moments_μB": {"Yb": 0.9, "O1": 0.06}, "with_spin_orbit": {"sizes_of_spin_moments_μB": {"Yb": 0.83}, "net_spin_moment_μB_per_formula_unit": 1.84}, "without_it_on_the_same_k_points": {"sizes_of_spin_moments_μB": {"Yb": 0.9}, "net_spin_moment_μB_per_formula_unit": 2.0}, "list_of_orders": [{"order": "parallel spins", "energy_meV_per_magnetic_atom": 0}, {"order": "spins opposed in 1/3 of the Yb–Yb pairs at 3.54 Å and 2/3 at 6.13 Å", "energy_meV_per_magnetic_atom": 0.7}, {"order": "spins opposed in half of the Yb–Yb pairs at 3.54 Å and half at 6.13 Å", "energy_meV_per_magnetic_atom": 1.0}, {"order": "spins opposed in 2/3 of the Yb–Yb pairs at 3.54 Å and 1/3 at 6.13 Å", "energy_meV_per_magnetic_atom": 1.3}]}, "measured": ["The measured magnetic order is ferromagnetic, in a splayed, ice-like pattern, at 0.1 K, by neutron diffraction, on a powder (Gaudet et al., arXiv:1601.05139, 2016).", "The measured ordered moment of its Yb atoms is 0.95 μB, at 0.06 K, by neutron diffraction, on a powder (Yaouanc et al., arXiv:1602.02025, 2016). In Yb the orbital moment adds to the spin and is the larger, so the measured moment can't be compared with a calculated spin, and any nearness of the two is chance.", "A real order can be non-collinear, or repeat over a longer distance than any of the few arrangements that are calculated.", "An ordered moment that is measured by neutrons includes the orbital part, and in an antiferromagnet is lowered by zero-point fluctuations of the spins, while a calculated one is the spin within a sphere.", "Measured: ordered moment 0.87 μB (for Yb, neutron powder diffraction)."], "ground_state": {"method": "r²SCAN", "program": "dft", "energy_above_hull_meV_per_atom": 0}, "notes_on_the_results": {"notes": ["By their coarse meshes of k-points, the list's energies can be several meV off.", "The magnetic order is undecided, since the lowest states are too close to rank with confidence. One of them has opposed spins and no net moment, and the values are for another.", "This is the lowest state found from six collinear starts. The list's distances and energies, per Yb, are from rougher runs with fewer k-points, on the structure relaxed from parallel spins. With the full k-points, and relaxed only where that promised a gain, the best other state lies 0.7 meV per Yb higher. The gap depends on the order: in r²SCAN and on the same k-points, another state, with opposed spins and no net moment, has a gap that is 0.08 eV wider. In the rougher runs, an opposed order at +1.3 meV per Yb has a gap in r²SCAN that is 0.14 eV wider than parallel spins'. The list leaves out further states, from +1.4 up."]}}